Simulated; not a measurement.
{"formula": "YSb4Te7", "space_group": "P-3m1", "property": "Bader charges", "method": {"name": "r²SCAN+rVV10, with Bader's analysis of the density", "program": "our DFT code", "known_error": "In our tests on over 100 crystals, our DFT code's and VASP's mean charges of an element differed by 0.01 e in the median, and by about 0.3 e at most, in perchlorates, where our DFT code's match a calculation with all the electrons."}, "notes": ["Sites are numbered by element in the order of the structure's list, and are given only where an element's atoms differ by 0.05 e or more.", "A Bader charge is not an oxidation state: in a salt it's usually smaller, and in an alloy it also counts how the atoms share the space.", "Our own script averages the atoms' charges, and gives any maximum of the density on a bond between two like atoms of a non-metal or metalloid to those atoms.", "Electrons between the atoms, as in an electride, count as an atom's unless the density has a maximum there.", "The values leave out spin–orbit coupling."], "values": {"mean_charges_e": {"Y": 1.78, "Sb": 0.55, "Te": -0.57}, "charges_of_unlike_sites_e": {"Sb1": 0.52, "Sb2": 0.58, "Te1": -0.48, "Te2": -0.27, "Te3": -0.38, "Te4": -1.1}, "mean_basin_volumes_Å3": {"Y": 16.8, "Sb": 27.0, "Te": 38.5}}, "structure": {"cell": {"a": 4.345, "c": 24.103}, "sites": [["Y", "1a", 0, 0, 0], ["Sb", "2d", "1/3", "2/3", 0.1689], ["Sb", "2d", "1/3", "2/3", 0.4203], ["Te", "1b", 0, 0, 0.5], ["Te", "2c", 0, 0, 0.2332], ["Te", "2d", "1/3", "2/3", 0.649], ["Te", "2d", "1/3", "2/3", 0.9255]], "relaxed_in": "r²SCAN+rVV10", "starting_structure": "a calculated one from the Open Quantum Materials Database"}, "ground_state": {"method": "r²SCAN+rVV10", "program": "our DFT code", "energy_above_hull_meV_per_atom": 74, "magnetic_order": "none"}, "run_times": {"this_property": ["Our DFT code, r²SCAN+rVV10 single point with Bader charges (12 atoms, 288 k-points): 15 s on 16 vCPUs (AMD EPYC)."]}}